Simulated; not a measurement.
{"formula": "Li4InF7", "space_group": "F-43m", "property": "Bader charges", "method": {"name": "r²SCAN, with Bader's analysis of the density", "program": "our DFT code", "known_error": "In our tests on over 100 crystals, our DFT code's and VASP's mean charges of an element differed by 0.01 e in the median, and by about 0.3 e at most, in perchlorates, where our DFT code's match a calculation with all the electrons."}, "notes": ["Sites are numbered by element in the order of the structure's list, and are given only where an element's atoms differ by 0.05 e or more.", "A Bader charge is not an oxidation state: in a salt it's usually smaller, and in an alloy it also counts how the atoms share the space.", "Our own script averages the atoms' charges, and gives any maximum of the density on a bond between two like atoms of a non-metal or metalloid to those atoms.", "The remaining notes are on the crystal's structure and ground state.", "The gap of a halide in r²SCAN is typically 25 to 35% too narrow, by our tests."], "structure": {"cell": {"a": 8.476}, "sites": [["Li", "16e", 0.3741, 0.3741, 0.3741], ["In", "4a", 0, 0, 0], ["F", "4c", 0.25, 0.25, 0.25], ["F", "24f", 0.2465, 0, 0]], "relaxed_in": "r²SCAN", "starting_structure": "a calculated one, made by putting other elements into a structure from the Materials Project or the Crystallography Open Database and relaxing it with the learned potential PET-OMat"}, "values": {"mean_charges_e": {"Li": 0.91, "In": 2.21, "F": -0.84}, "charges_of_unlike_sites_e": {"F1": -0.9, "F2": -0.82}, "mean_basin_volumes_Å3": {"Li": 2.9, "In": 11.2, "F": 16.9}}, "ground_state": {"method": "r²SCAN", "program": "our DFT code", "energy_above_hull_meV_per_atom": 18, "magnetic_order": "none"}, "notes_on_the_results": {"notes": ["The basins leave out 7% of the cell, where the density is under 0.001 electrons per bohr³."]}, "run_times": {"this_property": ["Our DFT code, r²SCAN single point with Bader charges (12 atoms, 7×7×7 k-mesh): 12 s on 4 vCPUs (Intel Xeon)."]}}